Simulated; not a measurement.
{"formula": "TiSn6F16", "space_group": "C2/c", "property": "Bader charges", "method": {"name": "r²SCAN+rVV10, with Bader's analysis of the density", "program": "our DFT code", "known_error": "In our tests on over 100 crystals, our DFT code's and VASP's mean charges of an element differed by 0.01 e in the median, and by about 0.3 e at most, in perchlorates, where our DFT code's match a calculation with all the electrons."}, "notes": ["Sites are numbered by element in the order of the structure's list, and are given only where an element's atoms differ by 0.05 e or more.", "A Bader charge is not an oxidation state: in a salt it's usually smaller, and in an alloy it also counts how the atoms share the space.", "Our own script averages the atoms' charges, and gives any maximum of the density on a bond between two like atoms of a non-metal or metalloid to those atoms.", "The values leave out spin–orbit coupling.", "The remaining notes are on the crystal's structure and ground state.", "The gap of a halide in r²SCAN+rVV10 is typically 25 to 35% too narrow, by our tests."], "structure": {"cell": {"a": 17.811, "b": 7.586, "c": 10.885, "beta": 90.97}, "sites": [["Ti", "4e", 0, 0.1709, 0.25], ["Sn", "8f", 0.0702, 0.331, 0.8929], ["Sn", "8f", 0.1437, 0.1048, 0.5295], ["Sn", "8f", 0.2073, 0.4103, 0.179], ["F", "8f", 0.0419, 0.1671, 0.093], ["F", "8f", 0.068, 0.346, 0.3008], ["F", "8f", 0.069, 0.0023, 0.797], ["F", "8f", 0.1307, 0.4947, 0.0116], ["F", "8f", 0.1504, 0.3594, 0.7504], ["F", "8f", 0.1607, 0.1593, 0.9541], ["F", "8f", 0.2202, 0.0068, 0.6575], ["F", "8f", 0.235, 0.1319, 0.4053]], "relaxed_in": "r²SCAN+rVV10", "starting_structure": "a calculated one from the Materials Project"}, "values": {"mean_charges_e": {"Ti": 2.53, "Sn": 1.63, "F": -0.77}, "charges_of_unlike_sites_e": {"Sn1": 1.61, "Sn2": 1.63, "Sn3": 1.66, "F1": -0.75, "F2": -0.74, "F3": -0.73, "F4": -0.79, "F5": -0.79, "F6": -0.79, "F7": -0.79, "F8": -0.78}, "mean_basin_volumes_Å3": {"Ti": 6.5, "Sn": 22.1, "F": 14.3}}, "ground_state": {"method": "r²SCAN+rVV10", "program": "our DFT code", "energy_above_hull_meV_per_atom": 0, "magnetic_order": "none"}, "run_times": {"this_property": ["Our DFT code, r²SCAN+rVV10 single point with Bader charges (46 atoms, 64 k-points): 44 s on 16 vCPUs (AMD EPYC)."]}}